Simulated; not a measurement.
{"formula": "WCrIr2", "space_group": "Pmm2", "property": "relaxed structure and formation energy", "method": {"name": "r²SCAN", "program": "dft", "known_error": "On magnetic metals in our tests, it missed measured formation enthalpies by 0.08 eV per atom and volumes by 2% on average. Its competing phases and elements may have used any of our builds. Put on one zero, their energies agreed within 0.13 meV per atom in nine of ten, but about one magnetic run in fifty ended in another state."}, "notes": ["A learned potential took the relaxation's first steps, and DFT finished it. No distortion of lower symmetry was looked for, except any that an order of spins or orbitals brings, so the crystal may be unstable against one.", "The values with spin–orbit coupling rest on a further run, with no atom moved and the spins started along c. All the others leave it out.", "The hull is built from a list of measured and predicted phases of these elements, in the same method. Most of those were relaxed by a learned potential and then loosely by DFT, which in a few left the potential's cell as it was.", "In our tests the cohesive energies of 22 transition metals missed by 0.4 eV per atom on average, and a compound carries its elements' errors in proportion.", "The states at the Fermi level are averaged over about 0.1 eV.", "A label such as Ir1 counts that element's sites, in the structure's order.", "The formation energy is relative to bcc W, antiferromagnetic bcc Cr and fcc Ir.", "Our list of phases has no other structure of this formula, so none was compared.", "r²SCAN puts the magnetic metals Cr, Fe and Co too low in energy beside many of their compounds, so one that has been made can seem unstable, most of all where that element is among its competing phases. In our tests, the formation energies of CoSb, Co₂P, Zr₂Co, HfCo₂, FeGe, FeSi and Cr₃Si lay about 0.1 to 0.2 eV per atom above measured ones, but those of Pt's alloys with Cr or Fe (CrPt₃, FePt, FePt₃ and Fe₃Pt) lay about as far below.", "r²SCAN can give a metal moments that are too large, or that the real one lacks, and can choose the wrong order."], "structure": {"cell": {"a": 2.747, "b": 4.401, "c": 4.73}, "sites": [["W", "1a", 0, 0, 0], ["Cr", "1b", 0, 0.5, 0.3526], ["Ir", "1c", 0.5, 0, 0.4841], ["Ir", "1d", 0.5, 0.5, 0.8435]], "relaxed_in": "r²SCAN", "before_relaxation": {"source": "a calculated one from the Open Quantum Materials Database", "space_group": "Pmm2", "cell": {"a": 2.746, "b": 4.354, "c": 4.762}, "sites": [["W", "1a", 0, 0, 0], ["Cr", "1b", 0, 0.5, 0.3356], ["Ir", "1c", 0.5, 0, 0.4804], ["Ir", "1d", 0.5, 0.5, 0.8358]]}}, "values": {"formation_energy_eV_per_atom": -0.289, "energy_above_hull_meV_per_atom": 0, "cohesive_energy_eV_per_atom": 6.71, "band_gap_eV": 0.0, "states_at_fermi_level_per_eV_per_atom": 0.49, "unenhanced_sommerfeld_coefficient_mJ_per_K2_per_mol_of_atoms": 1.15, "density_g_per_cm3": 18.01, "volume_Å3_per_atom": 14.3, "magnetic_order": "antiferromagnetic", "kind_of_order_is_decided_in_this_method": true, "net_moment_μB_per_formula_unit": 0.0, "formation_energy_with_spin_orbit_eV_per_atom": -0.288, "band_gap_with_spin_orbit_eV": 0.0, "states_at_fermi_level_with_spin_orbit_per_eV_per_atom": 0.49, "dimensions_of_bonding": 3, "is_polar": true, "nearest_neighbours_Å": {"Cr–Ir": 2.67, "W–Ir": 2.67}, "neighbours": {"W": "8 Ir (2 at 2.67, 4 at 2.70 and 2 at 2.80 Å), 2 W at 2.75 Å and 2 Cr at 2.76 Å [anticuboctahedron]", "Cr": "8 Ir (4 at 2.67, 2 at 2.70 and 2 at 2.77 Å), 2 Cr at 2.75 Å and 2 W at 2.76 Å [anticuboctahedron]", "Ir1": "4 Cr at 2.67 Å, 4 W (2 at 2.67 and 2 at 2.80 Å) and 4 Ir (2 at 2.75 and 2 at 2.78 Å) [anticuboctahedron]", "Ir2": "4 W at 2.70 Å, 4 Cr (2 at 2.70 and 2 at 2.77 Å) and 4 Ir (2 at 2.75 and 2 at 2.78 Å) [anticuboctahedron]"}, "lowest_mixture_of_other_formulas": [{"formula": "CrIr", "space_group": "Pmma", "share_of_atoms": 0.5, "formation_energy_eV_per_atom": -0.249, "structure_is_by_analogy": true}, {"formula": "WIr", "space_group": "Pmma", "share_of_atoms": 0.5, "formation_energy_eV_per_atom": -0.301, "structure_is_from": "the Materials Project"}], "energy_above_that_mixture_meV_per_atom": -14}, "run_times": {"relaxation_and_ground_state": ["The learned potential PET-OMat, first guess at the structure, which DFT may not use (4 atoms): 13 s on 4 vCPUs (AMD EPYC).", "r²SCAN single point, 13 runs: from 15 s (4 atoms, 160 k-points, spin-polarised) to 77 s (16 atoms, 128 k-points, spin-polarised, light settings) on 4 vCPUs (Intel Xeon), summing to 7.0 min.", "r²SCAN single point, 2 runs (spin-polarised): 15 s (16 atoms, 147 k-points, light settings) and 23 s (8 atoms, 768 k-points) on 16 vCPUs.", "r²SCAN relaxation, 6 runs (spin-polarised): from 13 s (4 atoms, 700 k-points, 8 steps) to 69 s (4 atoms, 3,520 k-points, 6 steps) on 16 vCPUs, summing to 3.0 min.", "r²SCAN single point with band energies (8 atoms, 768 k-points, bands at 313 k-points, spin-polarised): 55 s on 16 vCPUs (Intel Xeon).", "r²SCAN single point with density of states (8 atoms, 189 k-points, 1,512-point k-mesh for the density of states, spin-polarised): 10 s on 16 vCPUs (AMD EPYC).", "r²SCAN+SOC single point with density of states (8 atoms, 189 k-points, 1,512-point k-mesh for the density of states): 20 s on 16 vCPUs (AMD EPYC).", "Together these used 1.8 vCPU-hours."]}}